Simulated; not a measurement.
{"formula": "MnZrBr6", "space_group": "P-31c", "property": "orbital make-up of the electronic states", "method": {"name": "r²SCAN+U+rVV10 (U = 1.7 eV on Mn), with Löwdin's projections of the states", "program": "our DFT code", "known_error": "In our tests on eleven compounds of Cr to Ni, VASP's U, which acts on other orbitals than our DFT code's, gave the d states 1 to 9 points more of the valence edge, in one made the lowest empty state another band's, and moved the d states' centre up by up to 0.4 eV and the anion's p down by up to 0.6 in the five where those were compared, while another choice of orbitals often changes a share by 10 to 60% of itself."}, "notes": ["Our DFT code projects the states on free atoms' orbitals, made orthogonal by Löwdin's method, and our own script averages over energy, so counts and shares are approximate.", "A shell's centre is the mean energy of the middle 80% of its filled states, over all its element's atoms, and its marks are the means around their 10% and 90% points. Its count includes its share of the bonds, so a formally empty shell has one too.", "Energies are from the valence-band top, and states are counted down to −12 eV, or −17 for Zr 4d and Br 4p. A shell may have gaps between its marks, so its centre is a mean and needn't be a level. Weight in a distant band can pull a mark far out, and the centre too.", "The U lowers the filled states of the shell that it acts on and raises the empty ones, so these figures depend on its size.", "The shares of the highest filled and the lowest empty state are means over any states that are degenerate with them. Those within 0.3 eV can differ, since a flatter band nearby can outweigh that state.", "The rest of the states lies in shells that aren't named, such as most elements' outer s, or in no orbital, as between the atoms. Most metals' empty p shells aren't projected on, so their neighbours' counts and shares take in part of that weight.", "These states are calculated without spin–orbit coupling, which would split Br 4p.", "The remaining notes are on the crystal's structure and ground state.", "In our tests on five chlorides and bromides, the gap in r²SCAN with a U was up to 1.5 eV too narrow.", "r²SCAN+U+rVV10 can choose the wrong magnetic order, or give one to a crystal that really has none."], "values": {"filled_shells": {"Mn 3d": {"electrons_per_atom": 5.2, "centre_eV": -3.05, "lower_mark_eV": -3.9, "upper_mark_eV": -0.9}, "Zr 4d": {"electrons_per_atom": 2.5, "centre_eV": null, "lower_mark_eV": null, "upper_mark_eV": -1.4}, "Br 4p": {"electrons_per_atom": 5.4, "centre_eV": -1.91, "lower_mark_eV": -3.5, "upper_mark_eV": -0.6}}, "shares_within_0.3_eV_of_the_valence_band_top_percent": {"Br 4p": 77, "Mn 3d": 21, "Zr 4d": 1, "the rest": 1}, "shares_within_0.3_eV_of_the_conduction_band_bottom_percent": {"Zr 4d": 78, "Br 4p": 16, "Mn 3d": 2, "the rest": 5}, "shares_of_the_highest_filled_state_percent": {"Br 4p": 78, "Mn 3d": 20, "Zr 4d": 1, "the rest": 1}, "shares_of_the_lowest_empty_state_percent": {"Zr 4d": 80, "Br 4p": 12, "Mn 3d": 1, "the rest": 7}}, "structure": {"cell": {"a": 6.669, "c": 12.454}, "sites": [["Mn", "2a", 0, 0, 0.25], ["Zr", "2c", "1/3", "2/3", 0.25], ["Br", "12i", 0.0175, 0.3394, 0.1272]], "relaxed_in": "r²SCAN+U+rVV10 (U = 1.7 eV on Mn)", "starting_structure": "a calculated one, made by putting other elements into a structure from the Materials Project or the Crystallography Open Database and relaxing it with the learned potential PET-OMat"}, "ground_state": {"method": "r²SCAN+U+rVV10", "program": "our DFT code", "energy_above_hull_meV_per_atom": 0, "magnetic_order": "antiferromagnetic"}, "notes_on_the_results": {"notes": ["Part of Zr 4d lies far down, among the s bands, which pull its lower mark down to −10.2 eV, and can pull its centre too, which comes out at −3.06 eV, so neither is given as a value."]}, "run_times": {"this_property": ["Our DFT code, r²SCAN+U+rVV10 single point with density of states (16 atoms, 75 k-points, 500-point k-mesh for the density of states, spin-polarised): 2.5 min on 16 vCPUs (Intel Xeon)."]}}